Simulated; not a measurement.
{"formula": "Rb2NaRhH6", "space_group": "P-3m1", "property": "relaxed structure and formation energy", "method": {"name": "r²SCAN", "program": "dft", "known_error": "On compounds other than oxides and halides in our tests, it missed measured formation enthalpies by 0.06 eV per atom and volumes by 1.6% on average. Its competing phases and elements may have used any of our builds. Put on one zero, their energies agreed within 0.13 meV per atom in nine of ten, but about one magnetic run in fifty ended in another state."}, "notes": ["A learned potential took the relaxation's first steps, and DFT finished it. No distortion of lower symmetry was looked for, except any that an order of spins or orbitals brings, so the crystal may be unstable against one.", "The hull is built from a list of measured and predicted phases of these elements, in the same method. Most of those were relaxed by a learned potential and then loosely by DFT, which in a few left the potential's cell as it was.", "In our tests the cohesive energies of 22 transition metals missed by 0.4 eV per atom on average, and a compound carries its elements' errors in proportion.", "The formation energy leaves out zero-point energy, which matters with so much hydrogen.", "The formation energy is relative to bcc Rb, bcc Na, fcc Rh and H₂ molecules.", "Our list of phases has no other structure of this formula, so none was compared.", "The gap in r²SCAN is typically 20 to 30% too narrow, by our tests."], "structure": {"cell": {"a": 6.067, "c": 5.594}, "sites": [["Rb", "2d", "1/3", "2/3", 0.3229], ["Na", "1a", 0, 0, 0], ["Rh", "1b", 0, 0, 0.5], ["H", "6i", 0.1309, 0.8691, 0.6708]], "relaxed_in": "r²SCAN", "before_relaxation": {"source": "a calculated one from the Alexandria database", "space_group": "P-3m1", "cell": {"a": 6.034, "c": 5.594}, "sites": [["Rb", "2d", "1/3", "2/3", 0.316], ["Na", "1a", 0, 0, 0], ["Rh", "1b", 0, 0, 0.5], ["H", "6i", 0.1329, 0.8671, 0.6717]]}}, "values": {"formation_energy_eV_per_atom": -0.406, "energy_above_hull_meV_per_atom": 0, "cohesive_energy_eV_per_atom": 2.61, "band_gap_eV": 3.32, "gap_is_direct": false, "least_direct_gap_eV": 3.35, "density_g_per_cm3": 2.82, "volume_Å3_per_atom": 17.83, "magnetic_order": "none", "dimensions_of_bonding": 3, "is_polar": false, "nearest_neighbours_Å": {"Rh–H": 1.67, "Na–H": 2.3, "Rb–H": 2.88}, "neighbours": {"Rb": "9 H (3 at 2.88 and 6 at 3.06 Å)", "Na": "6 H at 2.30 Å", "Rh": "6 H at 1.67 Å [RhH₆ octahedron]", "H": "1 Rh at 1.67 Å, 1 Na at 2.30 Å and 3 Rb (1 at 2.88 and 2 at 3.06 Å)"}, "shortest_distances_of_other_pairs_Å": {"Na–Rh": 2.8, "Rb–Rh": 3.64, "Rb–Na": 3.94}, "lowest_mixture_of_other_formulas": [{"formula": "Rb3RhH6", "space_group": "Fm-3m", "share_of_atoms": 0.667, "formation_energy_eV_per_atom": -0.393, "structure_is_from": "Alexandria"}, {"formula": "Na3RhH6", "space_group": "Pnma", "share_of_atoms": 0.333, "formation_energy_eV_per_atom": -0.415, "structure_is_from": "the Materials Project"}], "energy_above_that_mixture_meV_per_atom": -5}, "notes_on_the_results": {"notes": ["Through its 6 H, Na shares faces with 2 Rh. Through its 6 H, Rh shares faces with 2 Na. That count leaves out Rb.", "The relaxed crystal is itself among the listed phases, one from Alexandria.", "No moments survive from a start with parallel spins.", "The band gap is indirect, from Γ to L. The least direct gap lies at L."]}, "run_times": {"relaxation_and_ground_state": ["The learned potential PET-MAD, first guess at the structure, which DFT may not use (10 atoms): 13 s on 4 vCPUs (AMD EPYC).", "r²SCAN single point, 2 runs (10 atoms): 5 s (252 k-points) and 9 s (4×4×4 k-mesh, spin-polarised) on 4 vCPUs (AMD EPYC).", "r²SCAN relaxation (10 atoms, 4×4×4 k-mesh, 6 steps): 9 s on 4 vCPUs (AMD EPYC).", "r²SCAN single point with band energies, 2 runs (10 atoms, 4×4×4 k-mesh): 5 s (bands at 52 k-points) and 5 s (bands at 9 k-points) on 4 vCPUs (AMD EPYC).", "Together these used 3.1 vCPU-minutes."]}}